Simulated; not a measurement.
{"formula": "Pd2HfAl", "space_group": "Fm-3m", "property": "relaxed structure and ground state", "method": {"name": "BLYP", "program": "dft", "in_general": "The crystal is relaxed with density functional theory in a plane-wave PAW code, using BLYP, a GGA functional, with spin. DFT starts from a learned potential's guess (PET-MAD or PET-OMat) where that lies near the starting structure, and from the starting structure too where the guess goes far. A few collinear magnetic orders are tried wherever a moment survives, and the relaxation keeps the starting symmetry unless such an order lowers it. All this is at 0 K, for perfectly ordered crystals, without zero-point energy, spin–orbit coupling, a Hubbard U or long-range dispersion forces."}, "values": {"volume_Å3_per_atom": 17.32, "density_g_per_cm3": 10.03, "formation_energy_eV_per_atom": -0.796, "band_gap_eV": 0.0, "magnetic_order": "none"}, "structure": {"cell": {"a": 6.52}, "sites": [["Pd", "8c", 0.25, 0.25, 0.25], ["Hf", "4a", 0, 0, 0], ["Al", "4b", 0.5, 0.5, 0.5]], "relaxed_in": "BLYP", "starting_structure": "a calculated one from the Materials Project", "before_relaxation": {"space_group": "Fm-3m", "cell": {"a": 6.379}, "sites": [["Pd", "8c", 0.25, 0.25, 0.25], ["Hf", "4a", 0, 0, 0], ["Al", "4b", 0.5, 0.5, 0.5]]}}, "notes_on_the_results": {"notes": ["Relaxed Pd₂HfAl: space group Fm-3m, 4 atoms in the primitive cell, 17.32 Å³ per atom, 10.03 g/cm³", "Neighbours: Pd has 4 Hf at 2.82 Å, 4 Al at 2.82 Å and 6 Pd at 3.26 Å. Hf has 8 Pd at 2.82 Å and 6 Al at 3.26 Å. Al has 8 Pd at 2.82 Å and 6 Hf at 3.26 Å.", "Formation energy: −0.796 eV per atom, from fcc Pd (space group Fm-3m, ferromagnetic in BLYP, unlike the real metal), hcp Hf (space group P6_3/mmc) and fcc Al (space group Fm-3m).", "Magnetism: no moments. No lower state came from starting with parallel or opposed spins.", "Band gap (BLYP): none, so it is a metal. The density of states at the Fermi level, averaged over about 0.1 eV, is 0.62 per eV per atom."]}, "run_times": {"this_calculation": ["BLYP single point, 7 runs: from 4 s (4 atoms, 8×8×8 k-mesh, spin-polarised, light settings) to 9 s (8 atoms, 256 k-points, spin-polarised, light settings) on 4 vCPUs (Intel Xeon), summing to 40 s.", "BLYP relaxation, 2 runs (4 atoms): 6 s (8×8×8 k-mesh, 5 steps) and 11 s (15×15×15 k-mesh, 4 steps) on 4 vCPUs (Intel Xeon).", "BLYP single point with band energies (4 atoms, 9×9×9 k-mesh, bands at 108 k-points): 5 s on 4 vCPUs (Intel Xeon).", "Together these used 4.1 vCPU-minutes."]}}